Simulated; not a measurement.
{"formula": "Ca3GeSe4", "space_group": "Pmm2", "property": "electronic permittivity and Born charges", "method": {"name": "HSE06 perturbation theory, with the ions held, on the structure from r²SCAN+rVV10", "program": "dft", "known_error": "In our tests of HSE06 on 19 crystals without moments, the electronic permittivity was typically 2% from the measured one, and at worst 35% too low."}, "notes": ["The indices and the reflectance, at normal incidence, hold well below the gap and above the vibrations, and the polarisability is by Clausius and Mossotti's relation. A single permittivity is a mean over directions, and the single index and the reflectance follow from the mean electronic permittivity. The principal indices are listed lowest first, and the birefringence is their spread.", "Tensors have x along a and y in the plane of a and b, and a Born tensor is that of the atom at its site's listed position, with a row for each direction of the field. An element's sites are numbered in the structure's order.", "The structure's stability wasn't tested in HSE06.", "The remaining notes are on the crystal's structure and ground state.", "The gap in r²SCAN+rVV10 is typically 20 to 30% too narrow, by our tests."], "caution": "Some of these results are doubtful; see the notes after them.", "values": {"electronic_permittivity": 7.41, "refractive_index": 2.72, "principal_refractive_indices": [2.553, 2.689, 2.913], "birefringence": 0.36, "reflectance_below_the_gap": 0.214, "electronic_polarisability_Å3_per_formula_unit": 32.8, "electronic_permittivity_tensor": [[8.48, 0, 0], [0, 6.52, 0], [0, 0, 7.23]], "born_charges_e": [{"site": "Ca1", "mean": 2.53, "tensor": [[2.32, 0, 0], [0, 2.9, 0], [0, 0, 2.36]]}, {"site": "Ca2", "mean": 2.22, "tensor": [[2.19, 0, 0], [0, 2.15, -0.02], [0, -0.28, 2.31]]}, {"site": "Ge", "mean": 3.64, "tensor": [[4.88, 0, 0], [0, 3.61, 0], [0, 0, 2.45]]}, {"site": "Se1", "mean": -2.46, "tensor": [[-2.28, 0, 0], [0, -2.79, 0], [0, 0, -2.32]]}, {"site": "Se2", "mean": -3.09, "tensor": [[-4.97, 0, 0], [0, -1.57, 0], [0, 0, -2.73]]}, {"site": "Se3", "mean": -2.53, "tensor": [[-2.17, 0, 0], [0, -3.22, -0.05], [0, -0.17, -2.19]]}]}, "structure": {"cell": {"a": 4.109, "b": 11.747, "c": 4.18}, "sites": [["Ca", "1a", 0, 0, 0], ["Ca", "2h", 0.5, 0.2519, 0.4945], ["Ge", "1b", 0, 0.5, 0.0365], ["Se", "1c", 0.5, 0, 0.4998], ["Se", "1d", 0.5, 0.5, 0.4382], ["Se", "2g", 0, 0.2538, 0.9961]], "relaxed_in": "r²SCAN+rVV10", "starting_structure": "a calculated one from the Open Quantum Materials Database"}, "ground_state": {"method": "r²SCAN+rVV10", "program": "dft", "energy_above_hull_meV_per_atom": 36, "magnetic_order": "none"}, "notes_on_the_results": {"notes": ["Those differ slightly, which adds to the error of any difference between the runs, and can by itself fail a check.", "The field's first k-mesh was too coarse, so HSE06's response is from a finer one.", "Where the gap without exact exchange is narrow or closed, as it is here, HSE06's electronic permittivity can be far off.", "The remaining notes are on the crystal's structure and ground state.", "The crystal's relaxation began in space group Pm with 8 atoms in the primitive cell, and ended within 0.03 Å of the higher symmetry of space group Pmm2."]}, "run_times": {"this_property": ["HSE06 single point (8 atoms, 36 k-points): 12 s on 16 vCPUs (AMD EPYC).", "HSE06 DFPT permittivity and Born charges with their ground state (8 atoms, 36 k-points): 7.5 min on 16 vCPUs (AMD EPYC).", "r²SCAN DFPT permittivity and Born charges with their ground state (8 atoms, 36 k-points): 91 s on 4 vCPUs (AMD EPYC).", "r²SCAN DFPT permittivity and Born charges with their ground state (8 atoms, 120 k-points, 200-point k-mesh for the density and further k-points of its own for the field's response): 50 s on 16 vCPUs (AMD EPYC).", "HSE06 DFPT permittivity and Born charges with their ground state (8 atoms, 144 k-points, further k-points of its own for the field's response): 3.5 min on 32 vCPUs (Intel Xeon).", "Together these used 4.2 vCPU-hours."]}}